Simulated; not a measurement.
{"formula": "La2ZnPtO6", "space_group": "R-3", "property": "phonon spectrum", "method": {"name": "harmonic phonons by finite displacements in r²SCAN", "program": "The DFT code for the forces and phonopy 4.13 for the interpolation, with our own scripts for the force constants and sums", "known_error": "In our tests of r²SCAN on insulators without moments, the highest optical frequency at Γ, without any longitudinal shift, was typically 1.3% from the measured one (91 crystals) and the entropy at 298 K 1.2% (62), with nine in ten within about 6 and 4%, but one soft polar mode was 30% too low."}, "notes": ["The force constants are from frozen waves at 4 distinct wavevectors, on a superlattice that is at least 11 Å across.", "The LO–TO splitting is from Born charges and ε∞ found by perturbation theory with r²SCAN.", "The optical frequencies at Γ are without the shift of the longitudinal modes.", "The sums over the modes are given whether or not the crystal survives to each temperature, and leave out anharmonicity and thermal expansion.", "An instability between the calculated wavevectors could be missed, as could a weak one to a uniform strain.", "The Debye temperature is that of a Debye spectrum with the same mean frequency, and can lie far from the usual one, which rests on the sound waves.", "The dispersion's lines are in the reciprocal axes of the conventional cell, and run from Γ up to the wave that doubles the primitive cell. A point with * is interpolated, which is least sure for the lowest branches, and can make a real mode imaginary. At ζ = 0 the longitudinal modes have their shift for that direction.", "Wavevectors q are in the reciprocal axes of the conventional cell.", "The values leave out spin–orbit coupling.", "The remaining notes are on the crystal's structure and ground state.", "The gap of an oxide of Zn, Cd, In or tetravalent Sn in r²SCAN is often half the real one."], "values": {"has_imaginary_modes": false, "highest_frequency_cm-1": 675, "optical_frequencies_at_gamma_cm-1": [52, 52, 94, 98, 130, 130, 182, 182, 199, 202, 202, 239, 239, 249, 275, 333, 385, 385, 394, 394, 450, 557, 586, 586, 594, 594, 662], "highest_longitudinal_frequency_at_gamma_cm-1": 664, "frequencies_at_zone_boundary_cm-1": {"q = (1/2, 0, 1/2)": [55, 72, 76, 88, 94, 109, 124, 124, 135, 136, 168, 195, 208, 209, 225, 246, 256, 293, 333, 377, 382, 413, 461, 471, 522, 533, 616, 627, 650, 674], "q = (0, 1/2, 1)": [64, 76, 88, 94, 102, 116, 123, 128, 140, 152, 155, 194, 201, 224, 232, 272, 278, 285, 338, 379, 390, 413, 446, 449, 559, 588, 596, 599, 623, 660], "q = (0, 0, 3/2)": [80, 80, 88, 88, 92, 113, 163, 164, 164, 168, 168, 193, 205, 205, 264, 264, 287, 299, 374, 374, 397, 397, 399, 438, 525, 525, 628, 628, 635, 670]}, "dispersion_cm-1": {"(ζ, 0, 0)": {"ζ = 0": [0, 0, 0, 52, 52, 94, 98, 130, 160, 182, 182, 199, 202, 226, 239, 241, 249, 275, 333, 385, 385, 394, 450, 475, 557, 586, 594, 594, 662, 664], "ζ = 3/4*": [73, 78, 81, 88, 102, 117, 126, 135, 149, 156, 164, 203, 206, 213, 251, 252, 278, 298, 345, 374, 388, 395, 445, 450, 527, 571, 575, 634, 641, 672], "ζ = 3/2": [64, 76, 88, 94, 102, 116, 123, 128, 140, 152, 155, 194, 201, 224, 232, 272, 278, 285, 338, 379, 390, 413, 446, 449, 559, 588, 596, 599, 623, 660]}, "(ζ, ζ, 0)": {"ζ = 0": [0, 0, 0, 52, 52, 94, 98, 130, 160, 182, 182, 199, 202, 226, 239, 241, 249, 275, 333, 385, 385, 394, 450, 475, 557, 586, 594, 594, 662, 664], "ζ = 1/3*": [63, 77, 79, 86, 106, 109, 116, 126, 126, 155, 174, 196, 204, 212, 227, 257, 267, 282, 338, 381, 403, 409, 448, 458, 532, 570, 586, 618, 645, 670], "ζ = 1/2": [64, 76, 88, 94, 102, 116, 123, 128, 140, 152, 155, 194, 201, 224, 232, 272, 278, 285, 338, 379, 390, 413, 446, 449, 559, 588, 596, 599, 623, 660]}, "(0, 0, ζ)": {"ζ = 0": [0, 0, 0, 52, 52, 98, 130, 130, 157, 182, 182, 202, 202, 224, 239, 239, 275, 304, 333, 385, 385, 394, 394, 450, 586, 586, 594, 594, 636, 662], "ζ = 3/4*": [53, 53, 75, 75, 84, 101, 147, 148, 148, 176, 176, 204, 204, 212, 250, 250, 283, 298, 370, 379, 379, 398, 398, 444, 543, 543, 622, 622, 634, 667], "ζ = 3/2": [80, 80, 88, 88, 92, 113, 163, 164, 164, 168, 168, 193, 205, 205, 264, 264, 287, 299, 374, 374, 397, 397, 399, 438, 525, 525, 628, 628, 635, 670]}}, "density_of_states": {"bin_width_cm-1": 40, "percent_of_modes": [0, 8, 14, 12, 6, 10, 7, 4, 3, 8, 3, 6, 0, 5, 5, 5, 6]}, "mean_frequency_cm-1": 297, "mean_frequency_by_element_cm-1": {"La": 123, "Zn": 191, "Pt": 195, "O": 390}, "debye_temperature_of_the_mean_frequency_K": 571, "widest_gap_cm-1": 45, "branch_groups": [{"branches": 18, "range_cm-1": [0, 304], "kinetic_energy_percent": {"O": 37, "La": 32, "Zn": 16, "Pt": 15}}, {"branches": 6, "range_cm-1": [333, 477], "kinetic_energy_percent": {"O": 94}}, {"branches": 6, "range_cm-1": [522, 675], "kinetic_energy_percent": {"O": 95}}], "zero_point_energy_meV_per_atom": 55.3, "vibrational_free_energy_meV_per_atom": {"50 K": 55, "100 K": 52, "200 K": 40, "298 K": 18, "600 K": -85, "1000 K": -278}, "vibrational_entropy_J_per_K_mol_atoms": {"50 K": 2.3, "100 K": 7.5, "200 K": 17.0, "298 K": 24.5, "600 K": 40.0, "1000 K": 52.3}, "isochoric_heat_capacity_J_per_K_mol_atoms": {"50 K": 4.7, "100 K": 10.4, "200 K": 17.1, "298 K": 20.4, "600 K": 23.6, "1000 K": 24.4}, "isochoric_specific_heat_at_298_K_J_per_g_K": 0.321, "mean_on_site_force_constant_N_per_m": {"La": 168, "Zn": 156, "Pt": 668, "O": 174}, "rms_displacement_along_one_axis_at_298_K_Å": {"La": 0.082, "Zn": 0.074, "Pt": 0.056, "O": 0.107}, "rms_displacement_along_one_axis_at_0_K_Å": {"La": 0.035, "Zn": 0.039, "Pt": 0.025, "O": 0.062}, "rms_displacement_by_axis_at_298_K_Å": {"La": {"c": 0.087, "perpendicular to c": 0.08}, "Zn": {"c": 0.075, "perpendicular to c": 0.073}, "Pt": {"c": 0.058, "perpendicular to c": 0.055}, "O": {"c": 0.125, "perpendicular to c": 0.096}}}, "structure": {"cell": {"a": 5.708, "c": 13.307}, "sites": [["La", "6c", 0, 0, 0.2507], ["Zn", "3a", 0, 0, 0], ["Pt", "3b", 0, 0, 0.5], ["O", "18f", 0.0047, 0.4204, 0.2497]], "relaxed_in": "r²SCAN", "starting_structure": "a calculated one, made by putting other elements into a structure from the Materials Project or the Crystallography Open Database and relaxing it with the learned potential PET-OMat"}, "ground_state": {"method": "r²SCAN", "program": "dft", "energy_above_hull_meV_per_atom": 12, "magnetic_order": "none"}, "notes_on_the_results": {"notes": ["The zone's boundary is listed only where a wave doubles the cell. The softest mode there has 65% of its kinetic energy on La and 29% on O. O moves furthest.", "The remaining notes are on the crystal's structure and ground state.", "The crystal lies 12 meV per atom above another structure of this formula, one built by analogy with a form of Pr₂ZnPtO₆, in space group P2_1/c."]}, "run_times": {"this_property": ["r²SCAN single point, 13 runs (10 atoms, 6×6×6 k-mesh): 9 to 36 s each on 4 vCPUs (AMD EPYC), summing to 5.9 min.", "r²SCAN single point, 38 runs (20 atoms, 108 k-points): 10 to 23 s each on 16 vCPUs (AMD EPYC), summing to 11 min.", "r²SCAN DFPT permittivity and Born charges with their ground state (10 atoms, 5×5×5 k-mesh, further k-points of its own for the field's response): 20 s on 16 vCPUs (AMD EPYC).", "phonopy, phonon spectrum and thermal properties from given force constants (10 atoms): 3 s on 4 vCPUs (AMD EPYC).", "phonopy, phonon density of states from given force constants (10 atoms): 2 s on 4 vCPUs (AMD EPYC).", "phonopy, phonon dispersion from given force constants (10 atoms): 2 s on 4 vCPUs (AMD EPYC).", "Together these used 3.3 vCPU-hours."]}}